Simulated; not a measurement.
{"formula": "Na3MnGa3O8", "space_group": "R-3m", "property": "band gap", "method": {"name": "HSE06, without phonons or spin–orbit coupling", "program": "dft", "known_error": "In our tests on 44 magnetic insulators of 3d metals, HSE06 missed the measured gap, mostly an edge of absorption, by 0.7 eV on average, and was usually too wide."}, "notes": ["Whether the gap is direct is judged in the zone of the magnetic cell, which is twice as large as the crystal's primitive cell and folds its bands.", "Excitations within a partly filled d shell can absorb light far below this gap.", "The remaining notes are on the crystal's structure and ground state.", "r²SCAN+U can choose the wrong magnetic order, or give one to a crystal that really has none."], "structure": {"cell": {"a": 5.876, "c": 16.187}, "sites": [["Na", "9d", 0.5, 0, 0.5], ["Mn", "3a", 0, 0, 0], ["Ga", "9e", 0.5, 0, 0], ["O", "6c", 0, 0, 0.2691], ["O", "18h", 0.1601, 0.8399, 0.0632]], "relaxed_in": "r²SCAN+U (U = 1.7 eV on Mn)", "starting_structure": "a calculated one from the Alexandria database"}, "values": {"band_gap_eV": 4.14, "gap_type": "indirect", "least_direct_gap_eV": 4.19, "sizes_of_the_largest_moments_within_atomic_spheres_μB": {"Mn": 2.71}}, "ground_state": {"method": "r²SCAN+U", "program": "dft", "energy_above_hull_meV_per_atom": 0, "band_gap_eV": 2.96, "magnetic_order": "antiferromagnetic"}, "run_times": {"this_property": ["HSE06 single point with band energies (30 atoms, 24 k-points, bands at 4 k-points, spin-polarised): 1.8 min on 16 vCPUs (Intel Xeon)."]}}